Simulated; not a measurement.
{"formula": "La2MnC4", "space_group": "Ibam", "property": "electric field gradients and quadrupole couplings", "method": {"name": "r²SCAN", "program": "dft", "known_error": "In our tests on 74 crystals, none a known magnet or with a U, 83 quadrupole couplings lay typically 10% from the measured ones, but small ones can be far off, and in four salts with nearly degenerate d orbitals Fe's Mössbauer splittings were mostly 1.6 to 3 times too large."}, "notes": ["The gradients are for atoms at rest. Vzz is the tensor's principal value of largest size. A coupling is the size of eQVzz/h, for the isotope's tabulated quadrupole moment Q (Stone, IAEA, INDC(NDS)-0833, 2021). A site's number counts its element's sites in the structure's order.", "The gradients are those of the magnetic state, whose order, uneven filling of the orbitals or slight distortion can give a site a gradient or an asymmetry that the structure's symmetry forbids. Where it makes a site's atoms differ, the largest is given. An NQR line leaves out the hyperfine field of that order, which would split it.", "The remaining notes are on the crystal's structure and ground state.", "r²SCAN can give a metal moments that are too large, or that the real one lacks, and can choose the wrong order."], "caution": "Some of these results are doubtful; see the notes after them.", "values": {"sites": {"La": {"Vzz_1e21_V_per_m2": 5.67, "asymmetry": 0.62, "isotope": "139La", "quadrupole_coupling_size_MHz": 28.3, "highest_NQR_line_MHz": 5.81}, "Mn": {"Vzz_1e21_V_per_m2": 4.49, "asymmetry": 0.32, "Vzz_axis": "along b", "isotope": "55Mn", "quadrupole_coupling_size_MHz": 35.8, "highest_NQR_line_MHz": 10.5}, "C1": {"Vzz_1e21_V_per_m2": -3.69, "asymmetry": 0.04}, "C2": {"Vzz_1e21_V_per_m2": -3.54, "asymmetry": 0.04}}}, "structure": {"cell": {"a": 7.779, "b": 10.439, "c": 5.432}, "sites": [["La", "8j", 0.1624, 0.3539, 0], ["Mn", "4a", 0, 0, 0.25], ["C", "8j", 0.1698, 0.0808, 0], ["C", "8j", 0.1644, 0.6179, 0]], "relaxed_in": "r²SCAN", "starting_structure": "a calculated one from the Open Quantum Materials Database"}, "ground_state": {"method": "r²SCAN", "program": "dft", "energy_above_hull_meV_per_atom": 66, "magnetic_order": "antiferromagnetic"}, "notes_on_the_results": {"notes": ["By Löwdin's projections, Mn's d orbitals hold 5.59 electrons, and dxy + dx²−y² − (dxz + dyz)/2 − dz² is −0.03, with z along the axis of Vzz. These counts move charge from anions to cations, so they compare only between sites with like neighbours, and to about 0.03 electron. A positive imbalance makes Vzz more positive, but uneven p orbitals, which aren't counted, often outweigh it.", "At La, C1 and C2, a coarser mesh of k-points may change the gradient by up to a quarter, or by 0.04 × 10²¹ V/m² where it is small."]}, "run_times": {"this_property": ["r²SCAN single point with electric field gradients, 2 runs (14 atoms, spin-polarised): 57 s (540 k-points) and 84 s (864 k-points) on 16 vCPUs (Intel Xeon).", "r²SCAN single point (14 atoms, 540 k-points, spin-polarised): 66 s on 16 vCPUs (Intel Xeon).", "Together these used 55 vCPU-minutes."]}}